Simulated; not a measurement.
{"formula": "Sc6GeS4", "space_group": "Cmcm", "property": "surface energy and work function", "of": {"face": "(1 0 0)", "termination": "Sc6GeS4, with Sc6GeS4 at 1.86 Å beneath it as cut"}, "method": {"name": "r²SCAN on a slab", "program": "dft", "known_error": "In our r²SCAN tests, work functions were 0.2 eV too low on average and up to 0.7 (37 faces of 16 crystals), and five elements' mean surface energies within 21% of measurement; compounds' are untested."}, "notes": ["The surface stress is rough: in our test on one face of a metal, it went from 0.8 to 1.9 N/m with the mesh and the thickness.", "The slab is bare and stoichiometric. A learned potential (PET-OMat) chose its cut and starting positions, from which r²SCAN relaxed it. A reconstruction may have been missed, and no other thickness was tried."], "values": {"surface_energy_J_per_m2": 1.36, "work_function_eV": 3.2, "tensile_surface_stress_averaged_over_directions_N_per_m": 0.3, "outer_atoms_move_out_from_slab_middle_A": {"Sc": {"least": -0.33, "greatest": -0.19}, "S": 0.07, "Ge": -0.01}}, "structure": {"cell": {"a": 3.714, "b": 12.057, "c": 18.427}, "sites": [["Sc", "4a", 0, 0, 0], ["Sc", "4c", 0, 0.1688, 0.25], ["Sc", "8f", 0, 0.273, 0.5862], ["Sc", "8f", 0, 0.4529, 0.1656], ["Ge", "4c", 0, 0.8327, 0.25], ["S", "8f", 0, 0.0899, 0.125], ["S", "8f", 0, 0.3618, 0.0417]], "relaxed_in": "r²SCAN", "starting_structure": "a calculated one from the Alexandria database", "slab": {"atoms": 132, "thickness_A": 11.1, "surface_cell": {"a": 12.06, "b": 18.43, "gamma": 90.0}}}, "ground_state": {"method": "r²SCAN", "program": "dft", "energy_above_hull_meV_per_atom": 14, "magnetic_order": "none"}, "notes_on_the_results": {"notes": ["The cut breaks 18.0 Sc–Sc (3.56 to 3.67 Å), 14.4 Sc–S (2.59 to 2.61 Å) and 5.4 Sc–Ge (2.71 to 2.82 Å) bonds per nm², for the two new faces together."]}, "run_times": {"this_property": ["The learned potential PET-OMat, first guess at the structure, which DFT may not use (22 atoms): 10 s on 4 vCPUs (Intel Xeon).", "The learned potential PET-OMat, screening and relaxations of candidate slabs, 4 runs: from 10 s (at most 112 atoms) to 3.5 min (at most 112 atoms, 13 faces) on 16 vCPUs (AMD EPYC), summing to 5.9 min.", "r²SCAN relaxation in a fixed cell (88 atoms, 10 k-points, cell with vacuum, 6 steps): 7 s on one H100 GPU.", "r²SCAN relaxation in a fixed cell, 4 runs (cell with vacuum): from 64 s (22 atoms, 60 k-points, 5 steps) to 1.7 min (132 atoms, 6 k-points, 6 steps) on 16 vCPUs (AMD EPYC), summing to 5.1 min.", "r²SCAN single point, 9 runs: from 49 s (44 atoms, 75 k-points, cell with vacuum) to 2.2 min (132 atoms, 15 k-points, cell with vacuum) on 16 vCPUs (AMD EPYC), summing to 13 min.", "r²SCAN single point (22 atoms, 504 k-points): 1.8 min on 4 vCPUs (Intel Xeon 6975P-C).", "Together these used 6.5 vCPU-hours and 7 s of an H100.", "These runs were for 5 cuts of its faces together."]}}